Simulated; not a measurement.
{"series": "dissociative adsorption, as the site changes (reaction: AsH₂C(CH₃)₃(g) → AsHC(CH₃)₃* + H*; crystal: GaAs; face: (110); cover of the other sites: none)", "what_changes": "the site", "about": "These values are gathered from the members' own records, and the series may have further members that aren't given here. A pair of members is compared in the methods that have both. The methods disagree on it if two put it in opposite orders, each by more than any stated margin, and it's otherwise too close to tell if one is within that margin. Signs are counted likewise. A percentage is null where the mean size is within the margin. Agreement between methods doesn't show that they're right.", "quantities": [{"quantity": "the barrier from the lowest earlier minimum on the surface to the saddle, in eV", "methods_and_checks": ["Plane-wave PAW DFT on slabs in the DFT code, with no zero-point terms. A learned potential proposed the structures, r²SCAN+rVV10 converged them, and any other method is a single point on those. This sort of step missed our check against measurements. Against 3 measured activation energies of hydrides' and HCl's sticking on Si(001) and Ge(001), with zero-point terms added and the lowest of our mechanisms for each, r²SCAN+rVV10 was off by 0.33 eV on average (98% of their mean size), and too low in each. On the same structures the error was 0.26 eV (77%) in HSE06-D3(BJ), 0.21 eV (62%) in rev-vdW-DF2, 0.19 eV (57%) in RPBE. An apparent activation energy of sticking is only a rough measure of the saddle's energy from the gas. RPBE has no dispersion term, so can put a state that dispersion binds, as it does a large adsorbed molecule, far too high. The methods' agreement is therefore also counted without it."], "members": [{"member": "at two bonded surface atoms (bare Ga and bare As)", "note": "Its reaction energy is for the product in which AsHC(CH₃)₃ goes to the As atom and H to the Ga atom, and its other values are for a path on which AsHC(CH₃)₃ goes to the Ga atom and H to the As atom.", "r²SCAN+rVV10": 1.21, "HSE06-D3(BJ)": 1.28, "rev-vdW-DF2": 1.16, "RPBE": 1.17, "ωB97M-V": 1.56}, {"member": "at two top atoms that face each other across a trough (bare Ga and bare As)", "r²SCAN+rVV10": 0.59, "HSE06-D3(BJ)": 0.62, "rev-vdW-DF2": 0.53, "RPBE": 0.57, "ωB97M-V": 0.87}], "agreement": {"margin": 0.03, "all methods but RPBE": {"on_each_member's_sign": {"agree": 2, "disagree": 0}, "on_each_pair's_order": {"agree": 1, "disagree": 0}}, "all methods": {"on_each_member's_sign": {"agree": 2, "disagree": 0}, "on_each_pair's_order": {"agree": 1, "disagree": 0}}, "HSE06-D3(BJ) against r²SCAN+rVV10": {"on_each_member's_sign": {"agree": 2, "disagree": 0}, "on_each_pair's_order": {"agree": 1, "disagree": 0}, "mean_difference": 0.05, "mean_absolute_difference_as_percent_of_the_mean_size": 5.6, "mean_absolute_difference_in_changes_between_members_as_percent_of_their_mean_size": 6.5}, "rev-vdW-DF2 against r²SCAN+rVV10": {"on_each_member's_sign": {"agree": 2, "disagree": 0}, "on_each_pair's_order": {"agree": 1, "disagree": 0}, "mean_difference": -0.055, "mean_absolute_difference_as_percent_of_the_mean_size": 6.1, "mean_absolute_difference_in_changes_between_members_as_percent_of_their_mean_size": 1.6}, "ωB97M-V against r²SCAN+rVV10": {"on_each_member's_sign": {"agree": 2, "disagree": 0}, "on_each_pair's_order": {"agree": 1, "disagree": 0}, "mean_difference": 0.315, "mean_absolute_difference_as_percent_of_the_mean_size": 35.0, "mean_absolute_difference_in_changes_between_members_as_percent_of_their_mean_size": 11.3}, "RPBE against r²SCAN+rVV10": {"on_each_member's_sign": {"agree": 2, "disagree": 0}, "on_each_pair's_order": {"agree": 1, "disagree": 0}, "mean_difference": -0.03, "mean_absolute_difference_as_percent_of_the_mean_size": 3.3, "mean_absolute_difference_in_changes_between_members_as_percent_of_their_mean_size": 3.2}}}, {"quantity": "the largest rise on the whole way from the reactants to the products, any desorption included, in eV", "methods_and_checks": ["Plane-wave PAW DFT on slabs in the DFT code, with no zero-point terms. A learned potential proposed the structures, r²SCAN+rVV10 converged them, and any other method is a single point on those. This sort of step missed our check against measurements. Against 3 measured activation energies of hydrides' and HCl's sticking on Si(001) and Ge(001), with zero-point terms added and the lowest of our mechanisms for each, r²SCAN+rVV10 was off by 0.33 eV on average (98% of their mean size), and too low in each. On the same structures the error was 0.26 eV (77%) in HSE06-D3(BJ), 0.21 eV (62%) in rev-vdW-DF2, 0.19 eV (57%) in RPBE. An apparent activation energy of sticking is only a rough measure of the saddle's energy from the gas. RPBE has no dispersion term, so can put a state that dispersion binds, as it does a large adsorbed molecule, far too high. The methods' agreement is therefore also counted without it."], "members": [{"member": "at two bonded surface atoms (bare Ga and bare As)", "note": "Its reaction energy is for the product in which AsHC(CH₃)₃ goes to the As atom and H to the Ga atom, and its other values are for a path on which AsHC(CH₃)₃ goes to the Ga atom and H to the As atom.", "r²SCAN+rVV10": 1.21, "HSE06-D3(BJ)": 1.28, "rev-vdW-DF2": 1.16, "RPBE": 1.17, "ωB97M-V": 1.56}, {"member": "at two top atoms that face each other across a trough (bare Ga and bare As)", "r²SCAN+rVV10": 0.59, "HSE06-D3(BJ)": 0.62, "rev-vdW-DF2": 0.53, "RPBE": 0.57, "ωB97M-V": 0.87}], "agreement": {"margin": 0.03, "all methods but RPBE": {"on_each_member's_sign": {"agree": 2, "disagree": 0}, "on_each_pair's_order": {"agree": 1, "disagree": 0}}, "all methods": {"on_each_member's_sign": {"agree": 2, "disagree": 0}, "on_each_pair's_order": {"agree": 1, "disagree": 0}}, "HSE06-D3(BJ) against r²SCAN+rVV10": {"on_each_member's_sign": {"agree": 2, "disagree": 0}, "on_each_pair's_order": {"agree": 1, "disagree": 0}, "mean_difference": 0.05, "mean_absolute_difference_as_percent_of_the_mean_size": 5.6, "mean_absolute_difference_in_changes_between_members_as_percent_of_their_mean_size": 6.5}, "rev-vdW-DF2 against r²SCAN+rVV10": {"on_each_member's_sign": {"agree": 2, "disagree": 0}, "on_each_pair's_order": {"agree": 1, "disagree": 0}, "mean_difference": -0.055, "mean_absolute_difference_as_percent_of_the_mean_size": 6.1, "mean_absolute_difference_in_changes_between_members_as_percent_of_their_mean_size": 1.6}, "ωB97M-V against r²SCAN+rVV10": {"on_each_member's_sign": {"agree": 2, "disagree": 0}, "on_each_pair's_order": {"agree": 1, "disagree": 0}, "mean_difference": 0.315, "mean_absolute_difference_as_percent_of_the_mean_size": 35.0, "mean_absolute_difference_in_changes_between_members_as_percent_of_their_mean_size": 11.3}, "RPBE against r²SCAN+rVV10": {"on_each_member's_sign": {"agree": 2, "disagree": 0}, "on_each_pair's_order": {"agree": 1, "disagree": 0}, "mean_difference": -0.03, "mean_absolute_difference_as_percent_of_the_mean_size": 3.3, "mean_absolute_difference_in_changes_between_members_as_percent_of_their_mean_size": 3.2}}}, {"quantity": "the saddle's energy from the gas, in eV", "methods_and_checks": ["Plane-wave PAW DFT on slabs in the DFT code, with no zero-point terms. A learned potential proposed the structures, r²SCAN+rVV10 converged them, and any other method is a single point on those. This sort of step missed our check against measurements. Against 3 measured activation energies of hydrides' and HCl's sticking on Si(001) and Ge(001), with zero-point terms added and the lowest of our mechanisms for each, r²SCAN+rVV10 was off by 0.33 eV on average (98% of their mean size), and too low in each. On the same structures the error was 0.26 eV (77%) in HSE06-D3(BJ), 0.21 eV (62%) in rev-vdW-DF2, 0.19 eV (57%) in RPBE. An apparent activation energy of sticking is only a rough measure of the saddle's energy from the gas. RPBE has no dispersion term, so can put a state that dispersion binds, as it does a large adsorbed molecule, far too high. The methods' agreement is therefore also counted without it."], "members": [{"member": "at two bonded surface atoms (bare Ga and bare As)", "note": "Its reaction energy is for the product in which AsHC(CH₃)₃ goes to the As atom and H to the Ga atom, and its other values are for a path on which AsHC(CH₃)₃ goes to the Ga atom and H to the As atom.", "r²SCAN+rVV10": 0.19, "HSE06-D3(BJ)": 0.02, "rev-vdW-DF2": 0.35, "RPBE": 1.1, "ωB97M-V": 0.51}, {"member": "at two top atoms that face each other across a trough (bare Ga and bare As)", "r²SCAN+rVV10": -0.43, "HSE06-D3(BJ)": -0.64, "rev-vdW-DF2": -0.28, "RPBE": 0.5, "ωB97M-V": -0.17}], "agreement": {"margin": 0.03, "all methods but RPBE": {"on_each_member's_sign": {"agree": 1, "disagree": 0, "too_close_to_tell": 1}, "on_each_pair's_order": {"agree": 1, "disagree": 0}}, "all methods": {"on_each_member's_sign": {"agree": 0, "disagree": 1, "too_close_to_tell": 1}, "on_each_pair's_order": {"agree": 1, "disagree": 0}}, "HSE06-D3(BJ) against r²SCAN+rVV10": {"on_each_member's_sign": {"agree": 1, "disagree": 0, "too_close_to_tell": 1}, "on_each_pair's_order": {"agree": 1, "disagree": 0}, "mean_difference": -0.19, "mean_absolute_difference_as_percent_of_the_mean_size": 61.3, "mean_absolute_difference_in_changes_between_members_as_percent_of_their_mean_size": 6.5}, "rev-vdW-DF2 against r²SCAN+rVV10": {"on_each_member's_sign": {"agree": 2, "disagree": 0}, "on_each_pair's_order": {"agree": 1, "disagree": 0}, "mean_difference": 0.155, "mean_absolute_difference_as_percent_of_the_mean_size": 50.0, "mean_absolute_difference_in_changes_between_members_as_percent_of_their_mean_size": 1.6}, "ωB97M-V against r²SCAN+rVV10": {"on_each_member's_sign": {"agree": 2, "disagree": 0}, "on_each_pair's_order": {"agree": 1, "disagree": 0}, "mean_difference": 0.29, "mean_absolute_difference_as_percent_of_the_mean_size": 93.5, "mean_absolute_difference_in_changes_between_members_as_percent_of_their_mean_size": 9.7}, "RPBE against r²SCAN+rVV10": {"on_each_member's_sign": {"agree": 1, "disagree": 1}, "on_each_pair's_order": {"agree": 1, "disagree": 0}, "mean_difference": 0.92, "mean_absolute_difference_as_percent_of_the_mean_size": 296.8, "mean_absolute_difference_in_changes_between_members_as_percent_of_their_mean_size": 3.2}}}, {"quantity": "the adsorption energy, in eV", "methods_and_checks": ["Plane-wave PAW DFT on slabs in the DFT code, with no zero-point terms. A learned potential proposed the structures, r²SCAN+rVV10 converged them, and any other method is a single point on those. This sort of step missed our check against measurements. Against 3 measured activation energies of hydrides' and HCl's sticking on Si(001) and Ge(001), with zero-point terms added and the lowest of our mechanisms for each, r²SCAN+rVV10 was off by 0.33 eV on average (98% of their mean size), and too low in each. On the same structures the error was 0.26 eV (77%) in HSE06-D3(BJ), 0.21 eV (62%) in rev-vdW-DF2, 0.19 eV (57%) in RPBE. An apparent activation energy of sticking is only a rough measure of the saddle's energy from the gas. RPBE has no dispersion term, so can put a state that dispersion binds, as it does a large adsorbed molecule, far too high. The methods' agreement is therefore also counted without it."], "members": [{"member": "at two bonded surface atoms (bare Ga and bare As)", "note": "Its reaction energy is for the product in which AsHC(CH₃)₃ goes to the As atom and H to the Ga atom, and its other values are for a path on which AsHC(CH₃)₃ goes to the Ga atom and H to the As atom.", "r²SCAN+rVV10": -1.02, "HSE06-D3(BJ)": -1.26, "rev-vdW-DF2": -0.81, "RPBE": -0.07, "ωB97M-V": -1.05}, {"member": "at two top atoms that face each other across a trough (bare Ga and bare As)", "r²SCAN+rVV10": -1.02, "HSE06-D3(BJ)": -1.25, "rev-vdW-DF2": -0.8, "RPBE": -0.07, "ωB97M-V": -1.05}], "agreement": {"margin": 0.03, "all methods but RPBE": {"on_each_member's_sign": {"agree": 2, "disagree": 0}, "on_each_pair's_order": {"agree": 0, "disagree": 0, "too_close_to_tell": 1}}, "all methods": {"on_each_member's_sign": {"agree": 2, "disagree": 0}, "on_each_pair's_order": {"agree": 0, "disagree": 0, "too_close_to_tell": 1}}, "HSE06-D3(BJ) against r²SCAN+rVV10": {"on_each_member's_sign": {"agree": 2, "disagree": 0}, "on_each_pair's_order": {"agree": 0, "disagree": 0, "too_close_to_tell": 1}, "mean_difference": -0.235, "mean_absolute_difference_as_percent_of_the_mean_size": 23.0, "mean_absolute_difference_in_changes_between_members_as_percent_of_their_mean_size": null}, "rev-vdW-DF2 against r²SCAN+rVV10": {"on_each_member's_sign": {"agree": 2, "disagree": 0}, "on_each_pair's_order": {"agree": 0, "disagree": 0, "too_close_to_tell": 1}, "mean_difference": 0.215, "mean_absolute_difference_as_percent_of_the_mean_size": 21.1, "mean_absolute_difference_in_changes_between_members_as_percent_of_their_mean_size": null}, "ωB97M-V against r²SCAN+rVV10": {"on_each_member's_sign": {"agree": 2, "disagree": 0}, "on_each_pair's_order": {"agree": 0, "disagree": 0, "too_close_to_tell": 1}, "mean_difference": -0.03, "mean_absolute_difference_as_percent_of_the_mean_size": 2.9, "mean_absolute_difference_in_changes_between_members_as_percent_of_their_mean_size": null}, "RPBE against r²SCAN+rVV10": {"on_each_member's_sign": {"agree": 2, "disagree": 0}, "on_each_pair's_order": {"agree": 0, "disagree": 0, "too_close_to_tell": 1}, "mean_difference": 0.95, "mean_absolute_difference_as_percent_of_the_mean_size": 93.1, "mean_absolute_difference_in_changes_between_members_as_percent_of_their_mean_size": null}}}, {"quantity": "the reaction energy, in eV", "methods_and_checks": ["Plane-wave PAW DFT on slabs in the DFT code, with no zero-point terms. A learned potential proposed the structures, r²SCAN+rVV10 converged them, and any other method is a single point on those. This sort of step missed our check against measurements. Against 3 measured activation energies of hydrides' and HCl's sticking on Si(001) and Ge(001), with zero-point terms added and the lowest of our mechanisms for each, r²SCAN+rVV10 was off by 0.33 eV on average (98% of their mean size), and too low in each. On the same structures the error was 0.26 eV (77%) in HSE06-D3(BJ), 0.21 eV (62%) in rev-vdW-DF2, 0.19 eV (57%) in RPBE. An apparent activation energy of sticking is only a rough measure of the saddle's energy from the gas. RPBE has no dispersion term, so can put a state that dispersion binds, as it does a large adsorbed molecule, far too high. The methods' agreement is therefore also counted without it."], "members": [{"member": "at two bonded surface atoms (bare Ga and bare As)", "note": "Its reaction energy is for the product in which AsHC(CH₃)₃ goes to the As atom and H to the Ga atom, and its other values are for a path on which AsHC(CH₃)₃ goes to the Ga atom and H to the As atom.", "r²SCAN+rVV10": -1.0, "HSE06-D3(BJ)": -1.24, "rev-vdW-DF2": -0.84, "RPBE": 0.02, "ωB97M-V": -1.06}, {"member": "at two top atoms that face each other across a trough (bare Ga and bare As)", "r²SCAN+rVV10": -0.52, "HSE06-D3(BJ)": -0.74, "rev-vdW-DF2": -0.39, "RPBE": 0.38, "ωB97M-V": -0.51}], "agreement": {"margin": 0.03, "all methods but RPBE": {"on_each_member's_sign": {"agree": 2, "disagree": 0}, "on_each_pair's_order": {"agree": 1, "disagree": 0}}, "all methods": {"on_each_member's_sign": {"agree": 0, "disagree": 1, "too_close_to_tell": 1}, "on_each_pair's_order": {"agree": 1, "disagree": 0}}, "HSE06-D3(BJ) against r²SCAN+rVV10": {"on_each_member's_sign": {"agree": 2, "disagree": 0}, "on_each_pair's_order": {"agree": 1, "disagree": 0}, "mean_difference": -0.23, "mean_absolute_difference_as_percent_of_the_mean_size": 30.3, "mean_absolute_difference_in_changes_between_members_as_percent_of_their_mean_size": 4.2}, "rev-vdW-DF2 against r²SCAN+rVV10": {"on_each_member's_sign": {"agree": 2, "disagree": 0}, "on_each_pair's_order": {"agree": 1, "disagree": 0}, "mean_difference": 0.145, "mean_absolute_difference_as_percent_of_the_mean_size": 19.1, "mean_absolute_difference_in_changes_between_members_as_percent_of_their_mean_size": 6.3}, "ωB97M-V against r²SCAN+rVV10": {"on_each_member's_sign": {"agree": 2, "disagree": 0}, "on_each_pair's_order": {"agree": 1, "disagree": 0}, "mean_difference": -0.025, "mean_absolute_difference_as_percent_of_the_mean_size": 4.6, "mean_absolute_difference_in_changes_between_members_as_percent_of_their_mean_size": 14.6}, "RPBE against r²SCAN+rVV10": {"on_each_member's_sign": {"agree": 0, "disagree": 1, "too_close_to_tell": 1}, "on_each_pair's_order": {"agree": 1, "disagree": 0}, "mean_difference": 0.96, "mean_absolute_difference_as_percent_of_the_mean_size": 126.3, "mean_absolute_difference_in_changes_between_members_as_percent_of_their_mean_size": 25.0}}}]}